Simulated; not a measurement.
{"material": "amorphous Al₆₉Zr₁₇Mg₁₄ oxide", "family": "silicate glasses and oxynitrides", "design": {"base": "Al", "second": "Mg", "second_percent": 14, "third": "Zr", "third_percent": 17, "fourth": null, "fourth_percent": 0, "nitrogen": 0}, "nominal_atomic_percent": {"Al": 27.44, "Mg": 5.57, "O": 60.24, "Zr": 6.76}, "method": "One cell of this glass, which learned potentials quenched from the melt and DFT then relaxed. One cell's values scatter about the glass's. Springs kept the hot anions from pairing. So fast a quench leaves more disorder than a real glass has, and the composition may really crystallise or unmix. VASP then calculated the cells in r²SCAN+rVV10 at one k-point, without spin. A cell counts as relaxed if no force is over 0.15 eV/Å. A learned potential proposes how the ions follow a strain or a field, and directions in which it slides are pinned. That can leave one cell's modulus a fifth too high. The moduli are Voigt's averages, an upper bound. Neighbours are counted within 1.32 times the cation's usual distance to its three nearest anions, and their means are over the cations. The mean bond length averages each kind of bond's median. The formation energy is from the elements' crystals and molecules, whose runs had their own cutoff and k-meshes, with no correction. The electrons' responses are plain r²SCAN's. The spectrum is of independent electrons on a finer mesh, with the empty bands raised by HSE06's shift. Tauc's line is fitted where α is 30,000 to 200,000 per cm, and no gap is given where it ends well below the cells' lowest transitions. The index is at 633 nm, from ε∞ in a finite field, with that spectrum's dispersion.", "check_against_measurements": {"summary": "Against measurements on dense films and bulk glasses of oxides and oxynitrides, this method's mean error, and its root-mean-square error in a change, were: density 1% low and 5% (45 cases); Young's modulus 18% low and 21% (29 cases); index 1% high and 3% (34 cases); dielectric constant κ 3% low and 37% (76 cases); Tauc gap 13% low and 23% (31 cases, and 1 with no value). Over amorphous materials of all sorts, they were 1% high and 2% for 50 bond lengths, and 1% high and 13% for 53 coordination numbers. No formation energy or thermal conductivity was compared.", "properties": {"density": {"bar": "met", "least_change_taken_as_resolved": "12%"}, "Young's modulus": {"bar": "missed, with an error in a change of 21% (23% among films), against a bar of 11% and 64% for predicting no change", "least_change_taken_as_resolved": "26%"}, "refractive index": {"bar": "missed, with an error in a change of 4.1% among films, against a bar of 3.5% and 19% for predicting no change", "least_change_taken_as_resolved": "7%"}, "dielectric constant κ": {"bar": "missed, with an error in a change of 37% (45% among films), against a bar of 15% and 90% for predicting no change", "least_change_taken_as_resolved": "57%"}, "Tauc gap": {"bar": "missed, with an error in a change of 23%, against a bar of 9% and 39% for predicting no change", "least_change_taken_as_resolved": "26%"}, "mean bond length": {"bar": "missed, with an error in a change of 2.7% among films, against a bar of 2% and 22% for predicting no change", "least_change_taken_as_resolved": "4%"}, "mean coordination number": {"bar": "missed, with an error in a change of 13% (15% among films), against a bar of 10% and 69% for predicting no change", "least_change_taken_as_resolved": "17%"}}}, "atoms_in_the_cell": {"Al": 28, "Mg": 6, "O": 62, "Zr": 7}, "density_g_per_cm3": 3.637, "youngs_modulus_gpa": 141.953, "mean_coordination": 4.805, "mean_bond_length_angstrom": 1.905, "formation_energy_ev_per_atom": -3.272, "static_dielectric_constant": 11.812, "refractive_index": 1.781, "tauc_gap_ev": 5.736, "bulk_modulus_gpa": 121.901, "shear_modulus_gpa": 54.35, "electronic_dielectric_constant": 3.107, "hse06_gap_between_levels_at_gamma_ev": 5.362, "failures": [], "structure_from_the_learned_potential": {"cubic_cell_side_angstrom": 10.498, "positions_angstrom": {"Al": [[3.628, 0.733, 3.052], [8.321, 0.063, 3.385], [1.459, 10.2, 8.079], [1.203, 7.427, 8.775], [6.165, 10.04, 1.305], [0.634, 6.52, 5.547], [6.342, 9.947, 8.153], [0.719, 0.251, 3.11], [9.291, 9.787, 8.271], [10.375, 4.957, 2.756], [7.833, 6.332, 2.063], [5.14, 2.311, 1.157], [4.909, 4.812, 2.229], [4.108, 6.191, 9.726], [9.207, 2.607, 3.313], [5.975, 2.492, 4.013], [3.664, 6.194, 5.033], [9.882, 5.451, 10.099], [8.862, 8.24, 4.452], [5.617, 7.072, 7.166], [1.676, 7.674, 3.068], [0.343, 2.478, 8.839], [6.993, 7.863, 9.768], [2.527, 9.24, 5.179], [5.03, 7.473, 2.91], [1.758, 0.541, 0.447], [8.155, 3.7, 8.132], [5.556, 2.215, 9.06]], "Mg": [[5.396, 4.218, 6.752], [5.788, 9.27, 4.901], [7.831, 1.24, 5.973], [8.905, 6.771, 7.411], [10.324, 3.53, 5.869], [2.785, 8.596, 0.675]], "O": [[0.377, 8.819, 7.993], [7.758, 9.625, 4.798], [1.498, 2.076, 10.164], [5.171, 0.822, 8.054], [2.799, 7.353, 9.596], [9.356, 2.565, 1.582], [6.153, 9.45, 10.028], [8.66, 4.36, 3.38], [7.872, 7.587, 0.766], [9.098, 2.645, 9.21], [3.356, 7.612, 2.405], [0.106, 0.8, 8.104], [6.065, 6.143, 2.213], [7.038, 6.17, 6.645], [0.273, 3.445, 3.957], [5.21, 0.838, 2.111], [10.356, 7.133, 9.864], [6.413, 3.48, 8.227], [0.984, 3.119, 7.32], [1.979, 1.414, 3.512], [7.878, 0.225, 7.659], [0.271, 0.176, 1.377], [2.507, 10.248, 6.656], [3.469, 2.947, 1.886], [5.934, 3.386, 2.334], [2.344, 7.461, 5.131], [1.051, 8.054, 1.461], [8.709, 5.255, 8.775], [4.29, 5.895, 6.717], [1.435, 4.449, 1.951], [7.642, 1.796, 3.828], [2.918, 10.412, 1.6], [8.036, 8.286, 8.408], [3.883, 5.079, 3.629], [0.753, 4.39, 9.666], [9.815, 0.945, 3.891], [2.144, 9.937, 9.654], [5.605, 8.823, 6.97], [8.041, 6.816, 3.794], [3.4, 4.766, 8.991], [4.157, 2.213, 4.218], [5.638, 6.855, 9.062], [0.526, 6.399, 3.659], [1.355, 9.303, 3.879], [9.36, 8.995, 2.935], [4.251, 2.599, 10.135], [4.079, 5.317, 0.758], [9.861, 7.832, 5.79], [6.227, 3.954, 5.018], [5.022, 7.354, 4.668], [8.495, 3.134, 6.444], [7.803, 0.071, 1.688], [3.799, 3.034, 6.84], [2.115, 4.907, 5.332], [9.356, 5.577, 1.345], [5.955, 1.103, 5.485], [1.24, 6.34, 7.371], [3.931, 10.105, 4.519], [5.899, 8.9, 2.577], [6.581, 1.796, 10.493], [9.727, 5.369, 5.919], [9.216, 10.044, 10.011]], "Zr": [[4.142, 1.187, 6.197], [2.384, 3.488, 3.595], [9.775, 8.691, 0.941], [2.338, 4.565, 7.347], [8.596, 1.4, 0.291], [2.529, 3.852, 0.239], [7.857, 5.135, 5.065]]}}, "structure_relaxed_by_dft": {"cubic_cell_side_angstrom": 10.495, "positions_angstrom": {"Al": [[3.623, 0.746, 3.05], [8.316, 0.061, 3.382], [1.455, 10.198, 8.075], [1.214, 7.431, 8.779], [6.166, 10.042, 1.304], [0.643, 6.514, 5.549], [6.33, 9.949, 8.157], [0.72, 0.251, 3.115], [9.286, 9.781, 8.263], [10.378, 4.959, 2.753], [7.838, 6.34, 2.074], [5.124, 2.307, 1.153], [4.922, 4.833, 2.236], [4.118, 6.185, 9.727], [9.194, 2.609, 3.297], [5.971, 2.493, 4.008], [3.657, 6.19, 5.034], [9.882, 5.448, 10.095], [8.864, 8.236, 4.455], [5.62, 7.073, 7.156], [1.679, 7.674, 3.069], [0.342, 2.476, 8.826], [7.002, 7.854, 9.76], [2.524, 9.241, 5.179], [5.038, 7.491, 2.926], [1.748, 0.536, 0.446], [8.15, 3.697, 8.129], [5.55, 2.216, 9.056]], "Mg": [[5.389, 4.212, 6.743], [5.794, 9.291, 4.909], [7.821, 1.231, 5.972], [8.917, 6.771, 7.412], [10.321, 3.5, 5.858], [2.79, 8.596, 0.683]], "O": [[0.377, 8.815, 7.995], [7.766, 9.628, 4.805], [1.495, 2.065, 10.146], [5.163, 0.826, 8.047], [2.806, 7.346, 9.607], [9.363, 2.584, 1.566], [6.16, 9.448, 10.027], [8.658, 4.362, 3.375], [7.871, 7.585, 0.766], [9.094, 2.637, 9.192], [3.364, 7.615, 2.412], [0.099, 0.797, 8.094], [6.07, 6.161, 2.227], [7.052, 6.182, 6.637], [0.272, 3.448, 3.945], [5.202, 0.834, 2.105], [10.36, 7.128, 9.862], [6.408, 3.478, 8.221], [0.983, 3.111, 7.306], [1.972, 1.41, 3.562], [7.866, 0.226, 7.661], [0.263, 0.189, 1.382], [2.515, 10.243, 6.657], [3.433, 2.891, 1.879], [5.908, 3.386, 2.33], [2.346, 7.462, 5.132], [1.054, 8.063, 1.465], [8.702, 5.251, 8.778], [4.296, 5.892, 6.714], [1.444, 4.457, 1.952], [7.631, 1.794, 3.817], [2.894, 10.418, 1.616], [8.046, 8.282, 8.407], [3.891, 5.073, 3.633], [0.749, 4.378, 9.652], [9.807, 0.953, 3.88], [2.134, 9.924, 9.656], [5.605, 8.824, 6.973], [8.046, 6.811, 3.801], [3.394, 4.772, 8.99], [4.159, 2.22, 4.213], [5.644, 6.851, 9.055], [0.528, 6.403, 3.657], [1.35, 9.299, 3.88], [9.353, 8.995, 2.934], [4.242, 2.602, 10.126], [4.095, 5.298, 0.757], [9.856, 7.817, 5.794], [6.23, 3.947, 5.02], [5.018, 7.362, 4.681], [8.481, 3.136, 6.435], [7.804, 0.079, 1.683], [3.791, 3.036, 6.832], [2.116, 4.926, 5.331], [9.361, 5.588, 1.346], [5.948, 1.079, 5.47], [1.245, 6.346, 7.372], [3.923, 10.107, 4.511], [5.917, 8.909, 2.587], [6.573, 1.789, 10.487], [9.744, 5.346, 5.927], [9.223, 10.041, 10.006]], "Zr": [[4.131, 1.185, 6.192], [2.381, 3.483, 3.596], [9.773, 8.688, 0.935], [2.33, 4.562, 7.35], [8.601, 1.399, 0.288], [2.521, 3.843, 0.241], [7.866, 5.121, 5.076]]}}, "run_times": ["melt and quench on the learned potential PET-MAD-S 1.6 (with VASP's single points, to correct its pressure), 6 runs (100 to 103 atoms): 2,466 to 7,815 s each on 4 vCPUs (AMD EPYC, Intel Xeon).", "r²SCAN+rVV10 relaxation in VASP, 6 runs (100 to 103 atoms): 227 to 429 s each on 16 vCPUs (AMD EPYC).", "r²SCAN response to a field in VASP, 4 runs (101 to 103 atoms): 1,350 to 1,938 s each on 16 vCPUs (AMD EPYC).", "r²SCAN+rVV10 force constants in VASP, 4 runs (101 to 103 atoms): 425 to 646 s each on 16 vCPUs (AMD EPYC, Intel Xeon).", "r²SCAN+rVV10 elastic constants in VASP, 6 runs (100 to 103 atoms): 569 to 1,591 s each on 16 vCPUs (AMD EPYC).", "HSE06 levels in VASP, 4 runs (101 to 103 atoms): 161 to 331 s each on 16 vCPUs (AMD EPYC, Intel Xeon).", "r²SCAN optical spectrum in VASP, 4 runs (101 to 103 atoms): 376 to 798 s each on 16 vCPUs (AMD EPYC, Intel Xeon)."]}